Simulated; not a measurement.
{"formula": "Li2ZrF6", "space_group": "P-31m", "property": "the electronic and static permittivities, Born charges and optical vibrations at Γ", "method": {"name": "the dielectric response, starting from the crystal as relaxed in BLYP", "program": "our DFT code", "run_in": "BLYP", "as_run": ["Our DFT code calculated the response to a field and the vibrations at Γ by perturbation theory in BLYP, for the relaxed crystal."], "by_quantity": ["birefringence: BLYP, of the electrons alone, at long wavelengths; in size", "refractive index: BLYP, of the electrons alone, at long wavelengths"], "in_general": "Perturbation theory gives the electronic permittivity and, except in most magnets, the Born charges. Where it can't take the ground state's functional, another stands in. Harmonic vibrations give the ions' part. Against measurements, r²SCAN's electronic permittivity was typically 5% off (HSE06's 2%), at worst 31% high or 66% low, and the top frequency 3%. Across 120 crystals, r²SCAN's static permittivity was typically 4% off below 20, and 21% above. Our DFT code gives the electrons' response and force constants. A repeat uses VASP. Our own scripts take slopes where runs give only forces or Berry phases, impose symmetry and sum rules, find the modes, and apply Gonze and Lee's formulas."}, "notes": ["Our DFT code calculated the response to a field and the vibrations at Γ by perturbation theory in BLYP, for the relaxed crystal."], "values": {"electronic_permittivity": 2.29, "static_permittivity": 11.4, "refractive_index": 1.514, "birefringence": 0.012, "lowest_optical_vibration_at_Γ_in_cm⁻¹": 159, "highest_vibration_at_Γ_without_the_longitudinal_shift_in_cm⁻¹": 546, "highest_vibration_at_Γ_with_the_longitudinal_shift_in_cm⁻¹": 591}, "structure": {"cell": {"a": 5.085, "c": 4.73}, "sites": [["Li", "2c", "1/3", "2/3", 0], ["Zr", "1b", 0, 0, 0.5], ["F", "6k", 0.3256, 0, 0.2445]], "relaxed_in": "BLYP", "starting_structure": "a measured one from the Crystallography Open Database"}, "notes_on_the_results": {"notes": ["Electronic permittivity ε∞, with the ions held: 2.28 in the plane of a and b and 2.32 along c, with a mean of 2.29. Well below the gap and above the vibrations, the mean gives a refractive index of 1.514, and the birefringence is 0.012, with the higher index for a field along c.", "Born charges in e, as means over directions: Li +1.21, Zr +4.48, F −1.15 (principal values −1.94, −0.78 and −0.74).", "Static permittivity, with the ions free and the cell held: 10.6 in the plane of a and b and 13.0 along c, with a mean of 11.4. Of the 9.09 that the ions add to the mean, 1.94 comes from the vibration at 172 cm⁻¹ (kinetic energy 66% F and 28% Zr), 1.75 from that at 177 cm⁻¹ (75% F and 24% Zr) and 1.63 from that at 251 cm⁻¹ (70% Li and 24% F). The polar vibrations' mean frequency, weighted by what each adds and taken over inverse squares, is 211 cm⁻¹.", "Optical vibrations at Γ, without the longitudinal shift, in cm⁻¹: 159 (×2), 172*, 177* (×2), 182, 206, 218* (×2), 231 (×2), 247, 251* (×2), 268*, 291, 321 (×2), 421* (×2), 453 (×2), 467*, 546. Those marked * are infrared-active. The lowest one's kinetic energy is 100% F, and the highest one's 100% F. With the field that a long polar wave brings, the highest frequency in any direction is 591 cm⁻¹, and that vibration's kinetic energy is 60% F, 27% Zr and 13% Li."]}, "run_times": {"this_calculation": ["Our DFT code, BLYP DFPT Γ-point phonons, permittivity and Born charges with their ground state (9 atoms, 96 k-points, 96-point k-mesh for the density and further k-points of its own for the field's response): 11 s on 4 vCPUs (AMD EPYC)."]}}